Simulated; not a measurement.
{"formula": "Sr2PdCu4Ge3", "space_group": "P-4m2", "property": "plasma frequency and Fermi velocity", "method": {"name": "r²SCAN", "program": "The DFT code and BoltzTraP2 26.3.1", "known_error": "In our tests on 28 metals, its plasma frequencies missed the measured ones by 13% in the median and were mostly too high, most of all in the magnets Fe and FeSn, at 1.7 and 2.6 times the measured."}, "notes": ["BoltzTraP2 interpolated the bands from 288 irreducible k-points. The sums over the Fermi surface are at 300 K, without spin–orbit coupling. The plasma frequency is Drude's, unscreened. All electrons are taken to have one mean free path λ, which isn't calculated. Correlations that make electrons heavier are left out."], "structure": {"cell": {"a": 4.241, "c": 10.185}, "sites": [["Sr", "2g", 0, 0.5, 0.2504], ["Pd", "1a", 0, 0, 0], ["Cu", "1c", 0.5, 0.5, 0.5], ["Cu", "1d", 0, 0, 0.5], ["Cu", "2g", 0, 0.5, 0.866], ["Ge", "1b", 0.5, 0.5, 0], ["Ge", "2g", 0, 0.5, 0.6242]], "relaxed_in": "r²SCAN", "starting_structure": "a calculated one from the Alexandria database"}, "values": {"plasma_frequency_eV": 4.46, "rms_fermi_velocity_1e5_m_per_s": 5.96, "resistivity_times_mean_free_path_1e-16_ohm_m2": 15.3, "lowest_plasma_frequency_eV": 2.1, "highest_plasma_frequency_eV": 5.26, "resistivity_times_mean_free_path_along_best_axis_1e-16_ohm_m2": 11.1, "resistivity_times_mean_free_path_along_worst_axis_1e-16_ohm_m2": 59.6}, "ground_state": {"method": "r²SCAN", "program": "dft", "energy_above_hull_meV_per_atom": 88, "magnetic_order": "none"}, "notes_on_the_results": {"notes": ["The plasma frequency is 5.26 eV in the ab plane and 2.10 along c, with a root mean square of 4.46. On their own k-mesh, these sums have 0.39 states per eV and atom at the Fermi level.", "The resistivity times λ is 11.1 × 10⁻¹⁶ Ω m² in the ab plane and 59.6 along c, with a harmonic mean of 15.3."]}, "run_times": {"this_property": ["r²SCAN single point with band energies (10 atoms, 256 k-points, bands at 50 k-points): 24 s on 4 vCPUs (AMD EPYC).", "r²SCAN single point with band energies, 4 runs (10 atoms, 256 k-points): from 11 s (bands at 126 k-points) to 40 s (bands at 320 k-points) on 16 vCPUs (AMD EPYC), summing to 1.9 min.", "BoltzTraP2, band interpolation and Boltzmann transport, 3 runs (10 atoms, 7 bands): from 5 s (126 irreducible k-points) to 7 s (50 irreducible k-points) on 4 vCPUs (AMD EPYC), summing to 17 s.", "Together these used 32 vCPU-minutes."]}}